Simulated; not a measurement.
{"material": "amorphous SiO₂", "defect": "interstitial Co", "method": "These results are calculated by density functional theory, in the hybrid HSE06 unless a key names another functional. The film is modelled by 6 periodic cells, with no surface, which were chosen from 12 for a low energy, a wide gap and few dangling bonds. First the learned potential PET-MAD-S 1.6 quenched them from the melt at about 80 K/ps, with springs to keep hot anions from pairing. r²SCAN then aged each by keeping whichever of over 100 local disturbances lowered it, and r²SCAN+rVV10 relaxed it to zero stress. Plain r²SCAN then relaxed its atoms once more. Each site is a random hollow of a cell. The film only relaxes about the defect, and isn't melted or annealed with it, so an impurity that was there during growth may be bonded otherwise. The search can move the defect by a bond or more, and to another place at each charge. Our plane-wave PAW DFT code relaxed each charge at fixed volume and spin, first in r²SCAN (500 eV) from distorted starts and from the neighbouring charges' structures, and then in HSE06 (450 eV) from the best of those, at the k-point (¼, ¼, ¼), with Γ too for the band edges. Spin–orbit coupling and zero-point motion are left out. Charged cells have Kumagai and Oba's correction, and vertical levels that of Gake et al., both in our own code, with the film's dielectric constants from perturbation theory in r²SCAN, at Γ in one to three of its cells.", "known_error": "In our tests, mostly on vacancies, H and main-group guests in oxides and nitrides, a site's thermodynamic level in HSE06 moved by 0.05 eV in VASP at the same structures (root mean square), by 0.2 in a cell four times as large, and by 0.2 with 60% more starts, which moved a mean of six sites by 0.1. Most hardly moved, and a few by 1 eV or more. Those starts moved HSE06's vertical levels by 0.4 eV, and formation energies in both HSE06 and r²SCAN by 0.2, apart from two sites in Si₃N₄. Where we compared them, HSE06's gaps of such cells lay from about 1.5 eV under measured ones (SiO₂ and AlN) to about 1 over (Nb₂O₅), so whether a level near an edge is in a real film's gap isn't settled.", "check_against_measurements": "In HSE06, eleven vertical levels in amorphous oxides were 0.9 eV from measured absorption, photoemission and detrapping energies (root mean square), which misses our bar of 0.6, though an absorption also has the attraction that these leave out. The error in a change was 1.2 eV, against 2.1 for predicting none. HSE06's thermodynamic levels in two silicate glasses failed against redox potentials in melts: under 80% of pairs were in order, and changes were worse than predicting none. A melt compensates each charge and these cells don't, and the errors follow the defect's charge, by about 1 eV for each unit.", "warnings": ["Some of these results are doubtful; see the notes after them."], "definitions": "A level is the Fermi level at which two relaxed charges are equal in energy, whatever barrier lies between them. A vertical level keeps the atoms of its first charge, and has no attraction between electron and hole. Each method's edges are its own highest filled and lowest empty levels of the same cell with nothing added. They can be tail states, and they and the film's own traps can lie on the miscoordinated atoms that a fast quench leaves. U is the level at which a charge gains an electron less that at which it loses one. It is given only at sites where every carrier is on or beside the defect, and the spin on the Co changes in both steps with no bond between anions made or broken, so its mean needn't be the difference of the mean levels. A carrier counts as spread if under about half of it lies in a sphere of 15 atoms' volume. So small a cell can't hold a shallow, hydrogen-like state. A state with no unpaired electron is spin-restricted. Each method has its own state of each charge, which is the lowest that it found, except that one with a spread carrier has to be 0.7 eV lower to count, and one with a carrier trapped elsewhere 0.5 eV. Charges that weren't tried can be lower, as the film itself can trap further carriers. A bond is any contact within 0.45 Å of the covalent radii's sum that no third atom bridges at over 80°. Formation energies have the Fermi level at the method's own valence edge, and exchange atoms with fcc Co. They leave out what the glass itself gained, where undoing the defect shows a gain. If the Co held all the change, its formal valence would be the charge. An atom's spin or share is that in its Voronoi cell.", "charges_tried": ["+2", "+1", "0"], "charges_left_out_as_too_large_for_the_cell": ["+4", "+3"], "site": "3 of 6", "place_angstrom": [9.03, 1.69, 1.67], "the_host_cells_atoms_by_number_of_bonds_in_r2scan": {"O": {"2": 72}, "Si": {"4": 36}}, "structure_before_relaxing_made_from_the_r2scan_host": {"lattice_angstrom": [[11.573, 0.278, -0.173], [0.278, 11.647, -0.398], [-0.173, -0.398, 12.012]], "positions_angstrom": {"O1": [11.55, 1.8, 0.83], "O2": [6.22, 11.76, 7.34], "O3": [9.06, 4.94, 7.55], "O4": [9.46, 1.67, 4.5], "O5": [2.82, 9.29, 10.07], "O6": [7.83, 0.16, 9.58], "O7": [5.97, 9.45, 3.18], "O8": [5.04, 8.09, 9.3], "O9": [9.36, 8.62, 0.98], "O10": [10.92, 0.62, 6.37], "O11": [7.13, 5.08, 9.16], "O12": [0.29, 8.32, 0.13], "O13": [6.18, 2.17, 6.28], "O14": [11.46, 4.52, 8.47], "O15": [6.84, 6.25, 6.73], "O16": [9.42, 6.23, 2.07], "O17": [9.95, 2.42, 8.13], "O18": [7.97, 3.73, 5.26], "O19": [4.25, 6.67, 6.3], "O20": [4.4, 7.66, 2.12], "O21": [3.64, 11.32, 11.55], "O22": [7.16, 9.54, 8.37], "O23": [1.06, 10.72, 11.32], "O24": [9.03, 8.34, 3.58], "O25": [0.81, 1.28, 8.5], "O26": [10.84, 4.31, 1.14], "O27": [2.21, 3.88, 9.85], "O28": [11.27, 8.5, 5.04], "O29": [9.69, 3.98, 3.41], "O30": [7.28, 8.12, 10.61], "O31": [9.84, 0.25, 11.17], "O32": [7.1, 7.46, 2.0], "O33": [9.38, 9.54, 9.69], "O34": [6.67, 11.41, 4.75], "O35": [1.03, 6.26, 1.43], "O36": [5.77, 2.05, 1.22], "O37": [2.91, 9.65, 0.79], "O38": [0.55, 5.64, 10.83], "O39": [10.62, 11.47, 8.32], "O40": [3.7, 2.53, 2.79], "O41": [3.81, 9.52, 7.5], "O42": [4.88, 0.26, 3.14], "O43": [10.87, 10.9, 0.81], "O44": [11.3, 9.16, 2.58], "O45": [2.97, 0.24, 9.46], "O46": [2.83, 4.79, 7.46], "O47": [3.2, 2.32, 7.94], "O48": [2.83, 7.27, -0.07], "O49": [8.33, 0.5, 6.56], "O50": [5.54, 6.06, 10.92], "O51": [5.14, 8.74, -0.09], "O52": [2.07, 9.24, 5.57], "O53": [10.55, 3.68, 5.95], "O54": [6.18, 2.53, 3.71], "O55": [4.28, 10.4, 4.9], "O56": [2.76, 7.27, 8.41], "O57": [4.34, 1.89, 10.96], "O58": [8.51, 7.28, 8.47], "O59": [1.81, 7.33, 3.75], "O60": [1.57, 6.69, 6.22], "O61": [5.64, 11.17, 9.85], "O62": [9.91, 10.68, 4.3], "O63": [0.06, 3.0, 11.02], "O64": [4.72, 4.18, 9.17], "O65": [2.75, 4.99, 2.92], "O66": [5.87, 7.0, 4.3], "O67": [11.7, 5.56, 3.37], "O68": [1.82, 3.33, 1.11], "O69": [5.49, 4.56, 5.28], "O70": [2.43, 0.01, 6.89], "O71": [6.23, 3.59, 11.29], "O72": [4.28, 4.17, 0.85], "Si73": [10.28, 3.91, 7.55], "Si74": [9.55, 11.15, 9.48], "Si75": [2.54, 10.13, 11.44], "Si76": [1.23, 6.99, 0.02], "Si77": [10.85, 9.31, 1.02], "Si78": [2.36, 0.97, 8.18], "Si79": [3.82, 8.29, 0.74], "Si80": [5.73, 7.65, 10.69], "Si81": [1.28, 7.89, 5.18], "Si82": [9.57, 0.42, 5.51], "Si83": [10.37, 9.19, 3.91], "Si84": [8.11, 8.6, 9.3], "Si85": [7.85, 5.89, 7.96], "Si86": [3.59, 8.6, 8.82], "Si87": [5.63, 6.13, 5.65], "Si88": [6.75, 11.07, 8.69], "Si89": [8.7, 7.67, 2.13], "Si90": [5.91, 4.7, 10.13], "Si91": [0.65, 4.19, 10.08], "Si92": [2.87, 6.34, 7.09], "Si93": [5.47, 10.8, 3.89], "Si94": [10.89, 1.11, 7.92], "Si95": [5.82, 7.87, 2.92], "Si96": [3.24, 10.19, 6.12], "Si97": [6.72, 0.65, 6.44], "Si98": [4.03, 0.35, 10.66], "Si99": [0.32, 3.05, 0.6], "Si100": [9.45, 3.27, 4.8], "Si101": [10.43, 5.05, 2.49], "Si102": [5.29, 3.13, 0.09], "Si103": [1.47, 5.98, 2.95], "Si104": [3.26, 3.78, 8.63], "Si105": [3.12, 3.77, 1.92], "Si106": [5.14, 1.8, 2.71], "Si107": [6.44, 3.27, 5.12], "Si108": [11.2, 0.36, 0.21], "Co109": [9.03, 1.69, 1.67]}}, "gap_in_hse06_ev": 7.48, "gap_in_r2scan_ev": 6.37, "levels": [{"charges": "+2/+1", "above_valence_edge_in_hse06_ev": 2.07, "below_conduction_edge_in_hse06_ev": 5.41, "above_valence_edge_in_r2scan_ev": 0.98}, {"charges": "+1/0", "above_valence_edge_in_hse06_ev": 5.66, "below_conduction_edge_in_hse06_ev": 1.82, "above_valence_edge_in_r2scan_ev": 4.56}], "vertical_levels": [{"from_charge": "+2", "to_charge": "+1", "above_valence_edge_in_hse06_ev": 2.99, "below_conduction_edge_in_hse06_ev": 4.49}, {"from_charge": "+1", "to_charge": "+2", "above_valence_edge_in_hse06_ev": 1.15, "below_conduction_edge_in_hse06_ev": 6.33}, {"from_charge": "+1", "to_charge": "0", "above_valence_edge_in_hse06_ev": 7.19, "below_conduction_edge_in_hse06_ev": 0.28}, {"from_charge": "0", "to_charge": "+1", "above_valence_edge_in_hse06_ev": 3.23, "below_conduction_edge_in_hse06_ev": 4.25}], "u_by_charge_in_hse06_ev": {"+1": 3.59}, "states_in_hse06": [{"charge": "+2", "unpaired_electrons": 3, "carriers": "on or beside the defect", "lowest_of_the_charges_tried_at_fermi_levels": "below 2.07 eV", "formation_energy_in_r2scan_ev": -1.38, "correction_included_in_hse06_ev": 2.1, "bonds_of_the_added_Co": "O at 1.94, O at 1.94, O at 2.04 Å", "atoms_with_most_spin": [{"atom": "Co109", "spin": 2.81}], "unpaired_electrons_tried_in_either_method": [1, 3], "starts": {"HSE06": 2, "r²SCAN": 12}, "largest_force_ev_per_angstrom": 0.014, "relaxed_positions_of_atoms_that_moved_over_0.15_angstrom": {"O1": [11.23, 1.82, 0.94], "O4": [9.58, 1.63, 4.39], "O16": [9.28, 6.12, 2.22], "O18": [8.02, 3.74, 5.08], "O23": [1.15, 10.88, 11.47], "O29": [9.9, 3.69, 3.28], "O68": [1.69, 3.15, 1.27], "O72": [4.11, 4.1, 0.79], "Co109": [10.15, 1.8, 2.55]}}, {"charge": "+1", "unpaired_electrons": 2, "carriers": "on or beside the defect", "lowest_of_the_charges_tried_at_fermi_levels": "above 2.07 eV and below 5.66 eV", "formation_energy_in_r2scan_ev": -0.41, "correction_included_in_hse06_ev": 0.59, "bonds_of_the_added_Co": "O at 1.99, O at 2.00, O at 2.28 Å", "atoms_with_most_spin": [{"atom": "Co109", "spin": 1.95}], "other_minima": [{"uncorrected_energy_over_this_in_hse06_ev": 0.12, "unpaired_electrons": 2}], "unpaired_electrons_tried_in_either_method": [0, 2, 4], "starts": {"HSE06": 2, "r²SCAN": 17}, "largest_force_ev_per_angstrom": 0.026, "relaxed_positions_of_atoms_that_moved_over_0.15_angstrom": {"O1": [11.31, 1.81, 0.9], "O23": [1.13, 10.84, 11.41], "O29": [9.82, 3.83, 3.36], "O68": [1.73, 3.18, 1.22], "Co109": [10.28, 1.74, 2.6]}}, {"charge": "0", "unpaired_electrons": 1, "carriers": "on or beside the defect", "lowest_of_the_charges_tried_at_fermi_levels": "above 5.66 eV", "formation_energy_in_r2scan_ev": 4.15, "bonds_of_the_added_Co": "O at 1.92, O at 2.19, O at 2.26, Si at 2.32 Å", "atoms_with_most_spin": [{"atom": "Co109", "spin": 1.49}, {"atom": "Si108", "spin": -0.27, "from_the_added_atom_angstrom": 2.3, "bonds": "O at 1.65, O at 1.67, O at 1.68, O at 1.79, Co at 2.32 Å"}], "other_minima": [{"uncorrected_energy_over_this_in_hse06_ev": 0.05, "unpaired_electrons": 3}, {"uncorrected_energy_over_this_in_hse06_ev": 0.07, "unpaired_electrons": 1}], "unpaired_electrons_tried_in_either_method": [1, 3], "starts": {"HSE06": 3, "r²SCAN": 21}, "largest_force_ev_per_angstrom": 0.043, "relaxed_positions_of_atoms_that_moved_over_0.15_angstrom": {"O1": [11.45, 1.96, 0.82], "O4": [9.63, 1.51, 4.46], "O5": [2.57, 9.34, 10.11], "O8": [4.92, 8.32, 9.41], "O9": [9.44, 8.01, 0.97], "O10": [10.92, 0.51, 6.48], "O12": [0.32, 8.16, 0.1], "O13": [6.35, 2.23, 6.28], "O16": [9.14, 5.87, 2.47], "O18": [8.09, 3.65, 4.98], "O23": [0.9, 10.69, 11.74], "O26": [10.83, 4.5, 1.02], "O29": [10.12, 3.6, 3.32], "O31": [9.77, 0.29, 11.36], "O35": [1.22, 6.17, 1.39], "O38": [0.69, 5.6, 10.77], "O39": [10.64, 11.54, 8.5], "O41": [3.61, 9.52, 7.52], "O43": [10.37, 10.47, 0.47], "O50": [5.48, 6.11, 10.75], "O65": [2.73, 4.88, 3.02], "Si74": [9.55, 11.2, 9.65], "Si75": [2.38, 10.16, 11.54], "Si77": [10.74, 9.0, 0.93], "Si82": [9.63, 0.28, 5.55], "Si86": [3.43, 8.67, 8.9], "Si89": [8.64, 7.39, 2.24], "Si100": [9.59, 3.13, 4.76], "Si108": [10.92, 0.26, 0.59], "Co109": [10.59, 1.55, 2.49]}}], "notes_on_the_results": {"warnings": ["HSE06 often shares a hole between two O in silica, as at five of our six sites of Al there, where spin resonance finds it on one."]}}